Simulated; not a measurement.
{"series": "Wet etching of Si(SiH₃)(OH)₂–SiH₃, with 4 further water molecules", "what_changes": "the etchant", "about": "These values are gathered from the members' own records, and the series may have further members that aren't given here. A pair of members is compared in the methods that have both. The methods disagree on it if two put it in opposite orders, each by more than any stated margin, and it's otherwise too close to tell if one is within that margin. Signs are counted likewise. A percentage is null where the mean size is within the margin. Agreement between methods doesn't show that they're right.", "quantities": [{"quantity": "the free-energy barrier at 25 °C, in kJ/mol, as the largest rise from the separate reactants, their complex or an intermediate", "methods_and_checks": ["Each cluster is a free molecule, whose name gives the bond that breaks after a dash, or as atoms 1 and 2 of its SMILES, and one step's rate isn't a film's etch rate. The functionals' values are def2-TZVPD single points by PySCF 2.15.1, in SMD water unless another continuum is named, on B3LYP-D4's structures, which a learned potential proposed, and with B3LYP-D4's vibrations. Any CCSD(T) is Psi4 1.11's DLPNO, with MP2's correction to the basis limit and ωB97M-V's solvation. The separate reactants are the cluster alone, and the etchant with its waters, each at 1 mol/L but for water, which is pure. Every method's barrier is along the path whose top is the lowest found by ωB97M-V, though it may start from a minimum beside that path, and every method's highest free energy is on that same path, which needn't be the lowest by the other methods. These calculations missed their check against measurements. ωB97M-V's barriers are 13 kJ/mol (17%) off on average for molecules in water, and order 49 of 53 clearly different pairs rightly, but its differences are about as far off as the measured ones are large. Against films' etch rates it's 27 kJ/mol (30%) off for Si, Ge and their compounds, and 44 (54%) too low for metals' oxides. It orders only 24 of 35 clear pairs of films rightly, and wrongly makes nitride faster than silica in dilute HF, and Ge slower than Si in H₂O₂.", {"for": ["OH⁻"], "about": "Water's own path also runs in such a bath, so a barrier above water's doesn't mean that this etchant slows the step."}, {"for": ["H₂O₂, as an oxidant", "HO₂⁻, as an oxidant"], "about": "In our oxidations by peroxides, ωB97M-V is on average 14 kJ/mol (about 12% of the barrier) above CCSD(T) at 100 highest saddles whose O–O is over 1.7 Å, by up to 49, but on average level with it at 292 shorter ones. So a barrier with a long O–O is probably too high, and its choice between two mechanisms with unlike O–O lengths is unreliable."}, {"for": ["H₂O₂, as an oxidant", "HO₂⁻, as an oxidant"], "about": "The products' complex is the lowest oxidised form that was found, which may lie further steps beyond the last saddle."}], "members": [{"member": "water", "note": "Direct.", "ωB97M-V": 88.2, "PBE0-D3(BJ)": 84.2, "r²SCAN-D4": 78.9, "LC-ωPBE-D3(BJ)": 102.1, "ωB97M-V in C-PCM": 95.1}, {"member": "OH⁻", "note": "Associative.", "ωB97M-V": 53.0, "PBE0-D3(BJ)": 62.0, "r²SCAN-D4": 59.1, "LC-ωPBE-D3(BJ)": 58.1, "CCSD(T)": 60.7, "ωB97M-V in C-PCM": 50.1}, {"member": "HF", "note": "Associative.", "ωB97M-V": 68.2, "PBE0-D3(BJ)": 72.6, "r²SCAN-D4": 66.5, "LC-ωPBE-D3(BJ)": 90.0, "CCSD(T)": 80.8, "ωB97M-V in C-PCM": 78.9}, {"member": "F⁻", "note": "Associative.", "ωB97M-V": 56.0, "PBE0-D3(BJ)": 60.3, "r²SCAN-D4": 53.7, "LC-ωPBE-D3(BJ)": 77.7, "CCSD(T)": 64.2, "ωB97M-V in C-PCM": 48.5}, {"member": "HF₂⁻", "note": "Associative.", "ωB97M-V": 56.1, "PBE0-D3(BJ)": 54.6, "r²SCAN-D4": 49.3, "LC-ωPBE-D3(BJ)": 76.6, "ωB97M-V in C-PCM": 46.3}, {"member": "H₂O₂, as an oxidant", "note": "Oxidation in several steps.", "ωB97M-V": 89.3, "PBE0-D3(BJ)": 75.5, "r²SCAN-D4": 58.9, "LC-ωPBE-D3(BJ)": 108.8, "ωB97M-V in C-PCM": 94.7}, {"member": "HO₂⁻, as an oxidant", "note": "Oxidation in several steps.", "ωB97M-V": 31.4, "PBE0-D3(BJ)": 42.0, "r²SCAN-D4": 34.9, "LC-ωPBE-D3(BJ)": 59.3, "ωB97M-V in C-PCM": 28.6}], "agreement": {"margin": 4.0, "all methods": {"on_each_member's_sign": {"agree": 7, "disagree": 0}, "on_each_pair's_order": {"agree": 14, "disagree": 4, "too_close_to_tell": 3}}, "PBE0-D3(BJ) against ωB97M-V": {"on_each_member's_sign": {"agree": 7, "disagree": 0}, "on_each_pair's_order": {"agree": 16, "disagree": 0, "too_close_to_tell": 5}, "mean_difference": 1.29, "mean_absolute_difference_as_percent_of_the_mean_size": 10.8, "mean_absolute_difference_in_changes_between_members_as_percent_of_their_mean_size": 41.0}, "r²SCAN-D4 against ωB97M-V": {"on_each_member's_sign": {"agree": 7, "disagree": 0}, "on_each_pair's_order": {"agree": 15, "disagree": 1, "too_close_to_tell": 5}, "mean_difference": -5.84, "mean_absolute_difference_as_percent_of_the_mean_size": 13.6, "mean_absolute_difference_in_changes_between_members_as_percent_of_their_mean_size": 54.7}, "LC-ωPBE-D3(BJ) against ωB97M-V": {"on_each_member's_sign": {"agree": 7, "disagree": 0}, "on_each_pair's_order": {"agree": 16, "disagree": 0, "too_close_to_tell": 5}, "mean_difference": 18.6, "mean_absolute_difference_as_percent_of_the_mean_size": 29.5, "mean_absolute_difference_in_changes_between_members_as_percent_of_their_mean_size": 33.7}, "ωB97M-V in C-PCM against ωB97M-V": {"on_each_member's_sign": {"agree": 7, "disagree": 0}, "on_each_pair's_order": {"agree": 17, "disagree": 0, "too_close_to_tell": 4}, "mean_difference": 0.0, "mean_absolute_difference_as_percent_of_the_mean_size": 10.4, "mean_absolute_difference_in_changes_between_members_as_percent_of_their_mean_size": 38.5}, "CCSD(T) against ωB97M-V": {"on_each_member's_sign": {"agree": 3, "disagree": 0}, "on_each_pair's_order": {"agree": 2, "disagree": 0, "too_close_to_tell": 1}, "mean_difference": 9.5, "mean_absolute_difference_as_percent_of_the_mean_size": 16.1, "mean_absolute_difference_in_changes_between_members_as_percent_of_their_mean_size": 32.2}}}, {"quantity": "the path's highest free energy above the separate reactants at 25 °C, in kJ/mol", "methods_and_checks": ["Each cluster is a free molecule, whose name gives the bond that breaks after a dash, or as atoms 1 and 2 of its SMILES, and one step's rate isn't a film's etch rate. The functionals' values are def2-TZVPD single points by PySCF 2.15.1, in SMD water unless another continuum is named, on B3LYP-D4's structures, which a learned potential proposed, and with B3LYP-D4's vibrations. Any CCSD(T) is Psi4 1.11's DLPNO, with MP2's correction to the basis limit and ωB97M-V's solvation. The separate reactants are the cluster alone, and the etchant with its waters, each at 1 mol/L but for water, which is pure. Every method's barrier is along the path whose top is the lowest found by ωB97M-V, though it may start from a minimum beside that path, and every method's highest free energy is on that same path, which needn't be the lowest by the other methods. These calculations missed their check against measurements. ωB97M-V's barriers are 13 kJ/mol (17%) off on average for molecules in water, and order 49 of 53 clearly different pairs rightly, but its differences are about as far off as the measured ones are large. Against films' etch rates it's 27 kJ/mol (30%) off for Si, Ge and their compounds, and 44 (54%) too low for metals' oxides. It orders only 24 of 35 clear pairs of films rightly, and wrongly makes nitride faster than silica in dilute HF, and Ge slower than Si in H₂O₂.", {"for": ["OH⁻"], "about": "Water's own path also runs in such a bath, so a barrier above water's doesn't mean that this etchant slows the step."}, {"for": ["H₂O₂, as an oxidant", "HO₂⁻, as an oxidant"], "about": "In our oxidations by peroxides, ωB97M-V is on average 14 kJ/mol (about 12% of the barrier) above CCSD(T) at 100 highest saddles whose O–O is over 1.7 Å, by up to 49, but on average level with it at 292 shorter ones. So a barrier with a long O–O is probably too high, and its choice between two mechanisms with unlike O–O lengths is unreliable."}, {"for": ["H₂O₂, as an oxidant", "HO₂⁻, as an oxidant"], "about": "The products' complex is the lowest oxidised form that was found, which may lie further steps beyond the last saddle."}], "members": [{"member": "water", "ωB97M-V": 88.2, "PBE0-D3(BJ)": 84.2, "r²SCAN-D4": 78.9, "LC-ωPBE-D3(BJ)": 102.1, "ωB97M-V in C-PCM": 95.1}, {"member": "OH⁻", "ωB97M-V": 38.2, "PBE0-D3(BJ)": 41.3, "r²SCAN-D4": 36.8, "LC-ωPBE-D3(BJ)": 46.9, "CCSD(T)": 47.0, "ωB97M-V in C-PCM": 28.8}, {"member": "HF", "ωB97M-V": 68.2, "PBE0-D3(BJ)": 72.6, "r²SCAN-D4": 66.5, "LC-ωPBE-D3(BJ)": 90.0, "CCSD(T)": 80.8, "ωB97M-V in C-PCM": 78.9}, {"member": "F⁻", "ωB97M-V": 56.0, "PBE0-D3(BJ)": 60.3, "r²SCAN-D4": 53.7, "LC-ωPBE-D3(BJ)": 77.7, "CCSD(T)": 64.2, "ωB97M-V in C-PCM": 48.5}, {"member": "HF₂⁻", "ωB97M-V": 56.1, "PBE0-D3(BJ)": 54.6, "r²SCAN-D4": 49.3, "LC-ωPBE-D3(BJ)": 76.6, "ωB97M-V in C-PCM": 46.3}, {"member": "H₂O₂, as an oxidant", "ωB97M-V": 89.3, "PBE0-D3(BJ)": 75.5, "r²SCAN-D4": 58.9, "LC-ωPBE-D3(BJ)": 108.8, "ωB97M-V in C-PCM": 94.7}, {"member": "HO₂⁻, as an oxidant", "ωB97M-V": 31.4, "PBE0-D3(BJ)": 34.6, "r²SCAN-D4": 27.4, "LC-ωPBE-D3(BJ)": 59.3, "ωB97M-V in C-PCM": 21.7}], "agreement": {"margin": 4.0, "all methods": {"on_each_member's_sign": {"agree": 7, "disagree": 0}, "on_each_pair's_order": {"agree": 17, "disagree": 3, "too_close_to_tell": 1}}, "PBE0-D3(BJ) against ωB97M-V": {"on_each_member's_sign": {"agree": 7, "disagree": 0}, "on_each_pair's_order": {"agree": 18, "disagree": 0, "too_close_to_tell": 3}, "mean_difference": -0.614, "mean_absolute_difference_as_percent_of_the_mean_size": 8.0, "mean_absolute_difference_in_changes_between_members_as_percent_of_their_mean_size": 26.5}, "r²SCAN-D4 against ωB97M-V": {"on_each_member's_sign": {"agree": 7, "disagree": 0}, "on_each_pair's_order": {"agree": 18, "disagree": 1, "too_close_to_tell": 2}, "mean_difference": -7.99, "mean_absolute_difference_as_percent_of_the_mean_size": 13.1, "mean_absolute_difference_in_changes_between_members_as_percent_of_their_mean_size": 37.3}, "LC-ωPBE-D3(BJ) against ωB97M-V": {"on_each_member's_sign": {"agree": 7, "disagree": 0}, "on_each_pair's_order": {"agree": 18, "disagree": 1, "too_close_to_tell": 2}, "mean_difference": 19.1, "mean_absolute_difference_as_percent_of_the_mean_size": 31.4, "mean_absolute_difference_in_changes_between_members_as_percent_of_their_mean_size": 26.4}, "ωB97M-V in C-PCM against ωB97M-V": {"on_each_member's_sign": {"agree": 7, "disagree": 0}, "on_each_pair's_order": {"agree": 19, "disagree": 0, "too_close_to_tell": 2}, "mean_difference": -1.91, "mean_absolute_difference_as_percent_of_the_mean_size": 13.9, "mean_absolute_difference_in_changes_between_members_as_percent_of_their_mean_size": 38.3}, "CCSD(T) against ωB97M-V": {"on_each_member's_sign": {"agree": 3, "disagree": 0}, "on_each_pair's_order": {"agree": 3, "disagree": 0}, "mean_difference": 9.87, "mean_absolute_difference_as_percent_of_the_mean_size": 18.2, "mean_absolute_difference_in_changes_between_members_as_percent_of_their_mean_size": 14.7}}}, {"quantity": "the free energy of the whole reaction with the neutral reagent, between separate molecules with no explicit water at 25 °C, in kJ/mol", "methods_and_checks": ["Each cluster is a free molecule, whose name gives the bond that breaks after a dash, or as atoms 1 and 2 of its SMILES, and one step's rate isn't a film's etch rate. The functionals' values are def2-TZVPD single points by PySCF 2.15.1, in SMD water unless another continuum is named, on B3LYP-D4's structures, which a learned potential proposed, and with B3LYP-D4's vibrations. Any CCSD(T) is Psi4 1.11's DLPNO, with MP2's correction to the basis limit and ωB97M-V's solvation. The separate reactants are the cluster alone, and the etchant with its waters, each at 1 mol/L but for water, which is pure.", "Against eight measured equilibria, ωB97M-V's net reactions are 28 kJ/mol (109%) too favourable for the four in which HF replaces a borate's OH, and 6 (47%) off on average for the rest.", {"for": ["HF"], "about": "Against the NBS tables (Wagman et al., J. Phys. Chem. Ref. Data 11, Suppl. 2, 1982), ωB97M-V in SMD hydrates a lone HF 14 kJ/mol (43%) too weakly, and a water 4 kJ/mol (16%) too strongly, which by itself makes the side with HF too high."}], "members": [{"member": "water", "ωB97M-V": -127.6, "PBE0-D3(BJ)": -106.6, "r²SCAN-D4": -122.2, "LC-ωPBE-D3(BJ)": -113.1, "CCSD(T)": -122.5, "ωB97M-V in C-PCM": -131.7}, {"member": "HF", "ωB97M-V": -163.4, "PBE0-D3(BJ)": -140.1, "r²SCAN-D4": -158.7, "LC-ωPBE-D3(BJ)": -147.7, "CCSD(T)": -158.3, "ωB97M-V in C-PCM": -165.0}, {"member": "H₂O₂, as an oxidant", "ωB97M-V": -546.1, "PBE0-D3(BJ)": -519.1, "r²SCAN-D4": -534.9, "LC-ωPBE-D3(BJ)": -534.3, "CCSD(T)": -556.0, "ωB97M-V in C-PCM": -548.6}], "agreement": {"margin": 4.0, "all methods": {"on_each_member's_sign": {"agree": 3, "disagree": 0}, "on_each_pair's_order": {"agree": 3, "disagree": 0}}, "PBE0-D3(BJ) against ωB97M-V": {"on_each_member's_sign": {"agree": 3, "disagree": 0}, "on_each_pair's_order": {"agree": 3, "disagree": 0}, "mean_difference": 23.8, "mean_absolute_difference_as_percent_of_the_mean_size": 8.5, "mean_absolute_difference_in_changes_between_members_as_percent_of_their_mean_size": 1.4}, "r²SCAN-D4 against ωB97M-V": {"on_each_member's_sign": {"agree": 3, "disagree": 0}, "on_each_pair's_order": {"agree": 3, "disagree": 0}, "mean_difference": 7.1, "mean_absolute_difference_as_percent_of_the_mean_size": 2.5, "mean_absolute_difference_in_changes_between_members_as_percent_of_their_mean_size": 1.6}, "LC-ωPBE-D3(BJ) against ωB97M-V": {"on_each_member's_sign": {"agree": 3, "disagree": 0}, "on_each_pair's_order": {"agree": 3, "disagree": 0}, "mean_difference": 14.0, "mean_absolute_difference_as_percent_of_the_mean_size": 5.0, "mean_absolute_difference_in_changes_between_members_as_percent_of_their_mean_size": 0.9}, "CCSD(T) against ωB97M-V": {"on_each_member's_sign": {"agree": 3, "disagree": 0}, "on_each_pair's_order": {"agree": 3, "disagree": 0}, "mean_difference": 0.1, "mean_absolute_difference_as_percent_of_the_mean_size": 2.4, "mean_absolute_difference_in_changes_between_members_as_percent_of_their_mean_size": 3.6}, "ωB97M-V in C-PCM against ωB97M-V": {"on_each_member's_sign": {"agree": 3, "disagree": 0}, "on_each_pair's_order": {"agree": 3, "disagree": 0}, "mean_difference": -2.73, "mean_absolute_difference_as_percent_of_the_mean_size": 1.0, "mean_absolute_difference_in_changes_between_members_as_percent_of_their_mean_size": 0.6}}}]}